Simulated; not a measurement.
{"formula": "ZrMn4Pt15", "space_group": "P4/mmm", "property": "electric field gradients and quadrupole couplings", "method": {"name": "r²SCAN", "program": "dft", "known_error": "These runs use the DFT code's usual PAW data, as the ground state did."}, "notes": ["The gradients are for atoms at rest. Vzz is the tensor's principal value of largest size. A coupling is the size of eQVzz/h, for the isotope's tabulated quadrupole moment Q (Stone, IAEA, INDC(NDS)-0833, 2021). A site's number counts its element's sites in the structure's order.", "Spin–orbit coupling is left out, which can move the gradients at and beside Pt. In our tests it moved some heavy elements' by next to nothing, and Bi's in Bi₂Se₃ by over half.", "The gradients are those of the magnetic state, whose order, uneven filling of the orbitals or slight distortion can give a site a gradient or an asymmetry that the structure's symmetry forbids. Where it makes a site's atoms differ, the largest is given. An NQR line leaves out the hyperfine field of that order, which would split it.", "The remaining notes are on the crystal's structure and ground state.", "r²SCAN can give a metal moments that are too large, or that the real one lacks, and can choose the wrong order."], "caution": "Some of these results are doubtful; see the notes after them.", "values": {"sites": {"Zr": {"Vzz_1e21_V_per_m2": -0.68, "asymmetry": 0.0, "isotope": "91Zr", "quadrupole_coupling_size_MHz": 2.89, "highest_NQR_line_MHz": 0.868}, "Mn1": {"Vzz_1e21_V_per_m2": 0.13, "asymmetry": 0.0, "isotope": "55Mn", "quadrupole_coupling_size_MHz": 1.0, "highest_NQR_line_MHz": 0.301}, "Mn2": {"Vzz_1e21_V_per_m2": null}, "Pt1": {"Vzz_1e21_V_per_m2": -12.4, "asymmetry": 0.0, "Vzz_axis": "along c"}, "Pt2": {"Vzz_1e21_V_per_m2": -2.29, "asymmetry": 0.43, "Vzz_axis": "at right angles to c"}, "Pt3": {"Vzz_1e21_V_per_m2": -2.18, "asymmetry": 0.0, "Vzz_axis": "along c"}, "Pt4": {"Vzz_1e21_V_per_m2": -2.24, "asymmetry": 0.0, "Vzz_axis": "along c"}, "Pt5": {"Vzz_1e21_V_per_m2": -5.19, "asymmetry": 0.12, "Vzz_axis": "at right angles to c"}, "Pt6": {"Vzz_1e21_V_per_m2": -2.82, "asymmetry": 0.24, "Vzz_axis": "at right angles to c"}}}, "structure": {"cell": {"a": 3.936, "c": 19.647}, "sites": [["Zr", "1a", 0, 0, 0], ["Mn", "2g", 0, 0, 0.205], ["Mn", "2g", 0, 0, 0.4012], ["Pt", "1c", 0.5, 0.5, 0], ["Pt", "2e", 0, 0.5, 0.5], ["Pt", "2h", 0.5, 0.5, 0.203], ["Pt", "2h", 0.5, 0.5, 0.4012], ["Pt", "4i", 0, 0.5, 0.1034], ["Pt", "4i", 0, 0.5, 0.3025]], "relaxed_in": "r²SCAN", "starting_structure": "a guess, made by putting other elements into a known structure and scaling its cell"}, "ground_state": {"method": "r²SCAN", "program": "dft", "energy_above_hull_meV_per_atom": 4, "magnetic_order": "ferromagnetic"}, "notes_on_the_results": {"notes": ["In 10²¹ V/m², Vzz comes out as −0.06 (asymmetry 0.00) at Mn2. That isn't given as a value, since it changes much with the k-points.", "At Pt2, a coarser mesh of k-points changes the gradient by 6%.", "By Löwdin's projections in the DFT code, Pt1's d orbitals hold 8.96 electrons, and dxy + dx²−y² − (dxz + dyz)/2 − dz² is 0.00, with z along the axis of Vzz; Pt5's d orbitals hold 8.99 electrons, and dxy + dx²−y² − (dxz + dyz)/2 − dz² is +0.05, with z along the axis of Vzz; Pt6's d orbitals hold 9.01 electrons, and dxy + dx²−y² − (dxz + dyz)/2 − dz² is +0.10, with z along the axis of Vzz. These counts move charge from anions to cations, so they compare only between sites with like neighbours, and to about 0.03 electron. A positive imbalance makes Vzz more positive, but uneven p orbitals, which aren't counted, often outweigh it.", "The gradient at Pt1, Pt2, Pt3, Pt4, Pt5 and Pt6 is what is left of large parts that cancel.", "At Zr and Mn1, a coarser mesh of k-points may change the gradient by up to a quarter, or by 0.04 × 10²¹ V/m² where it is small.", "We haven't compared a gradient at Pt1, Pt2, Pt3, Pt4, Pt5 and Pt6 with measurement, so the known error doesn't cover it."]}, "run_times": {"this_property": ["r²SCAN single point with electric field gradients (20 atoms, 676 k-points, spin-polarised): 3.3 min on 16 vCPUs (Intel Xeon).", "r²SCAN single point with electric field gradients on a coarser k-mesh as a check (20 atoms, 324 k-points, spin-polarised): 2.5 min on 16 vCPUs (Intel Xeon).", "r²SCAN single point (20 atoms, 784 k-points, spin-polarised): 4.8 min on 16 vCPUs (Intel Xeon).", "Together these used 2.8 vCPU-hours."]}}